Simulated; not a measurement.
{"formula": "BaAg2ZnF6", "space_group": "P2_1/c", "property": "Bader charges", "method": {"name": "r²SCAN, with Bader's analysis of the density", "program": "our DFT code", "known_error": "In our tests on over 100 crystals, our DFT code's and VASP's mean charges of an element differed by 0.01 e in the median, and by about 0.3 e at most, in perchlorates, where our DFT code's match a calculation with all the electrons."}, "notes": ["A Bader charge is not an oxidation state: in a salt it's usually smaller, and in an alloy it also counts how the atoms share the space.", "Our own script averages the atoms' charges, and gives any maximum of the density on a bond between two like atoms of a non-metal or metalloid to those atoms.", "The remaining notes are on the crystal's structure and ground state.", "r²SCAN puts Cu's and Ag's filled d levels too high, so such a compound's gap is typically 1 to 2 eV too narrow, and can close."], "structure": {"cell": {"a": 5.842, "b": 6.276, "c": 10.289, "beta": 125.13}, "sites": [["Ag", "4e", 0.2511, 0.0465, 0.7372], ["Ba", "2a", 0, 0, 0], ["Zn", "2d", 0.5, 0, 0.5], ["F", "4e", 0.1576, 0.1099, 0.2863], ["F", "4e", 0.2487, 0.6525, 0.0383], ["F", "4e", 0.4526, 0.2345, 0.1038]], "relaxed_in": "r²SCAN", "starting_structure": "a calculated one from the Alexandria database"}, "values": {"mean_charges_e": {"Ag": 0.76, "Ba": 1.7, "Zn": 1.52, "F": -0.79}, "mean_basin_volumes_Å3": {"Ag": 19.5, "Ba": 24.1, "Zn": 8.5, "F": 13.8}}, "ground_state": {"method": "r²SCAN", "program": "our DFT code", "energy_above_hull_meV_per_atom": 77, "magnetic_order": "none"}, "run_times": {"this_property": ["Our DFT code, r²SCAN single point with Bader charges (20 atoms, 126 k-points): 15 s on 16 vCPUs (AMD EPYC)."]}}